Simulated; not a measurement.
{"formula": "Sr2PtBiN", "space_group": "P4/mmm", "property": "relaxed structure and formation energy", "method": {"name": "r²SCAN+rVV10", "program": "dft"}, "notes": ["A learned potential took the relaxation's first steps, and DFT finished it. No distortion of lower symmetry was looked for, except any that an order of spins or orbitals brings, so the crystal may be unstable against one.", "The values with spin–orbit coupling rest on a further run, with no atom moved. All the others leave it out.", "The hull is built from a list of measured and predicted phases of these elements, in the same method. Most of those were relaxed by a learned potential and then loosely by DFT, which in a few left the potential's cell as it was.", "In our tests the cohesive energies of 22 transition metals missed by 0.4 eV per atom on average, and a compound carries its elements' errors in proportion.", "Without spin–orbit coupling, which lowers free atoms of Tl, Pb, Bi and Po, the cohesive energy is too high.", "The states at the Fermi level are averaged over about 0.1 eV.", "Our list of phases has no other structure of this formula, so none was compared."], "structure": {"cell": {"a": 5.723, "c": 3.774}, "sites": [["Sr", "2e", 0, 0.5, 0.5], ["Pt", "1a", 0, 0, 0], ["Bi", "1c", 0.5, 0.5, 0], ["N", "1b", 0, 0, 0.5]], "relaxed_in": "r²SCAN+rVV10", "before_relaxation": {"source": "a calculated one from the Alexandria database", "space_group": "P4/mmm", "cell": {"a": 5.814, "c": 3.81}, "sites": [["Sr", "2e", 0, 0.5, 0.5], ["Pt", "1a", 0, 0, 0], ["Bi", "1c", 0.5, 0.5, 0], ["N", "1b", 0, 0, 0.5]]}}, "values": {"formation_energy_eV_per_atom": -0.857, "energy_above_hull_meV_per_atom": 55, "cohesive_energy_eV_per_atom": 4.33, "band_gap_eV": 0.0, "states_at_fermi_level_per_eV_per_atom": 0.26, "unenhanced_sommerfeld_coefficient_mJ_per_K2_per_mol_of_atoms": 0.61, "density_g_per_cm3": 7.97, "volume_Å3_per_atom": 24.72, "magnetic_order": "none", "formation_energy_with_spin_orbit_eV_per_atom": -0.853, "band_gap_with_spin_orbit_eV": 0.0, "states_at_fermi_level_with_spin_orbit_per_eV_per_atom": 0.28, "dimensions_of_bonding": 3, "is_polar": false, "nearest_neighbours_Å": {"Pt–N": 1.89, "Sr–N": 2.86, "Sr–Bi": 3.43}, "neighbours": {"Sr": "2 N at 2.86 Å (180° apart), 4 Pt at 3.43 Å and 4 Bi at 3.43 Å", "Pt": "2 N at 1.89 Å (180° apart) and 8 Sr at 3.43 Å", "Bi": "8 Sr at 3.43 Å", "N": "2 Pt at 1.89 Å (180° apart) and 4 Sr at 2.86 Å [NPt₂Sr₄ octahedron, uneven bonds]"}, "shortest_distances_of_other_pairs_Å": {"Sr–Sr": 3.77, "Pt–Pt": 3.77, "Bi–Bi": 3.77}, "lowest_mixture_of_other_formulas": [{"formula": "SrPtN", "space_group": "P4_2/mmc", "share_of_atoms": 0.5, "formation_energy_eV_per_atom": -0.837, "structure_is_from": "Alexandria"}, {"formula": "Sr11Bi10", "space_group": "I4/mmm", "share_of_atoms": 0.35, "formation_energy_eV_per_atom": -1.06, "structure_is_from": "the Materials Project"}, {"formula": "SrPtBi", "space_group": "Pnma", "share_of_atoms": 0.1, "formation_energy_eV_per_atom": -0.868, "structure_is_from": "Alexandria"}, {"formula": "SrN2", "space_group": "I4/mmm", "share_of_atoms": 0.05, "formation_energy_eV_per_atom": -0.73, "structure_is_from": "the Materials Project"}], "energy_above_that_mixture_meV_per_atom": 55}, "notes_on_the_results": {"notes": ["The formation energy is relative to fcc Sr (ferromagnetic in r²SCAN+rVV10, unlike the real metal; the moments lower that metal by about 8 meV per Sr atom), fcc Pt, rhombohedral Bi and N₂ molecules.", "No lower state came from starting with parallel or opposed spins. The first, coarse run had moments, which died in the relaxation."], "on_the_method": {"known_error": "On compounds with a large volume per atom in our tests, it missed measured formation enthalpies by 0.06 eV per atom and volumes by 1.7% on average. Its competing phases and elements may have used any of our builds. Put on one zero, their energies agreed within 0.13 meV per atom in nine of ten, but about one magnetic run in fifty ended in another state."}}, "run_times": {"relaxation_and_ground_state": ["The learned potential PET-MAD, first guess at the structure, which DFT may not use (5 atoms): 14 s on 4 vCPUs (AMD EPYC).", "r²SCAN+rVV10 single point, 11 runs: from 6 s (5 atoms, 252 k-points, light settings) to 13 s (10 atoms, 126 k-points, spin-polarised, light settings) on 4 vCPUs (AMD EPYC), summing to 99 s.", "r²SCAN+rVV10 single point (10 atoms, 160 k-points, spin-polarised, light settings): 8 s on 16 vCPUs (AMD EPYC).", "r²SCAN+rVV10 relaxation, 3 runs (5 atoms): from 9 s (648 k-points, 4 steps) to 11 s (300 k-points, spin-polarised, 5 steps) on 16 vCPUs (AMD EPYC), summing to 30 s.", "r²SCAN+rVV10 single point with band energies (5 atoms, 350 k-points, bands at 165 k-points): 12 s on 4 vCPUs (AMD EPYC).", "r²SCAN+rVV10 single point with density of states (5 atoms, 200 k-points, 1,600-point k-mesh for the density of states): 11 s on 4 vCPUs (AMD EPYC).", "r²SCAN+rVV10+SOC single point with density of states (5 atoms, 200 k-points, 1,600-point k-mesh for the density of states): 9 s on 16 vCPUs (AMD EPYC).", "Together these used 22 vCPU-minutes."]}}